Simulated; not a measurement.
{"step": "Ta(CH3)2(NH)Cl* → Ta(CH3)2Cl* + NH*", "face": "ε-TaN(10-11)", "about": "Part of a network of reactions for the thermal atomic layer deposition of TaN on itself. The slab was cut from the crystal at rev-vdW-DF2's lattice (a = 5.210, c = 2.913 Å), and is 9.2 Å thick, with its lowest 58% of atoms held and N outermost. In rev-vdW-DF2 it had the lowest surface energy of 12 endings with the film's own formula, of 4 low-index faces that aren't polar, each in its smallest cell. In rev-vdW-DF2's tests of this slab with Cl, CO and an adatom, a finer k-mesh than the energies' moved an energy of adsorption by up to 0.02 eV (0.7%), a wider cell (where the site was the same) by 0.006 eV (0.3%), and more held layers by 0.03 eV (1.1%), where the percentages are of those energies' mean size. Vibrations are taken on a rigid slab, so by the reduced mass the stretch of a bond to one of its N, other than H's, can be a quarter or more too low. The film is taken to be this form of the crystal, though it may grow in another, or be amorphous.", "method": "Plane-wave PAW DFT in our DFT code. rev-vdW-DF2 made the structures and vibrations, from starts that learned potentials proposed, and r²SCAN+rVV10, optB88-vdW and RPBE are single points on those structures. optB88-vdW is close kin to rev-vdW-DF2, so their agreement shows little, and RPBE has no dispersion, so it binds large fragments too weakly. A star marks what is adsorbed. Each fragment is alone in its cell on a clean face, where a film that grows is crowded and rough. Energies are electronic, with no zero-point energy unless they say so. The slab is Ta48N48, with its lowest 56 atoms held, in a cell of 1.12 nm² by 27.5 Å, with a dipole correction. Its k-mesh is 2×2 shifted for structures and 3×3 shifted for energies, which are extrapolated from a Gaussian smearing of 0.2 eV. Each energy had a search for lower electronic states. rev-vdW-DF2's also tested for a magnet, and the other methods have spin only where it found one. Wavenumbers are with the slab held still, so by the reduced mass the stretch of a bond to one of its atoms is too low, by up to about half where that atom is much the lighter. Reactants and products are each at their lowest found, and apart, from runs that aren't among those timed here. Atoms count as bonded within 1.22 times the sum of their covalent radii plus 0.1 Å, and hollows of different stacking aren't told apart.", "search": "The learned potential PET-MAD began 18 scans and 40 guesses with the bonds half made, and refined the lowest, which it also tried at 24 other places. Another learned potential climbed from 32 copies of the lowest tops. DFT tried 2 of the lowest paths, and a lower one may exist. Moves between sites and conformers are taken to be faster than the step. One calculator jumped between all these structures, which is the likely cause of any warning on its trajectory's energy.", "known_errors": ["Against 15 barriers of small molecules on Ru, Rh, Ir and NiAl, derived from measurements (three are those of functionals that match molecular beams, one of them RPBE), the mean absolute error was 0.41 eV (46% of the mean size) in rev-vdW-DF2, 0.50 (55%) in r²SCAN+rVV10, 0.35 (39%) in optB88-vdW and 0.16 (18%) in RPBE. On average rev-vdW-DF2 put the 7 from the gas 0.56 eV (77%) too low, the 5 splittings on the surface 0.29 eV (31%) too low and the 3 recombinations 0.28 eV (22%) too high. In rev-vdW-DF2, 29 differences between them of over 0.2 eV (0.87 on average) were 58% off, and 86% had the right sign. So rev-vdW-DF2 missed our pass mark (0.2 eV and 25%, with differences under 50% off and 85% right in sign). RPBE met it. Trends between faces are barely tested. No measured case had a halogen, a precursor or a large ligand, or was on Mo or a silicide.", "In all 26 whole reactions that were checked against tabulated enthalpies (of metal halides, carbonyls and RuO₄), all four methods put the way from the gaseous precursor to the film too far uphill, by a mean 1.6 to 1.9 eV a molecule (47% to 57% of the mean size). Their spread doesn't show this error, and how it's shared among the steps is unknown.", "A random 162 steps were searched again on PET-MAD alone, about three times as hard and from another seed. In rev-vdW-DF2 its top was over 0.1 eV lower (about 14% of a typical barrier) in 24, and that much higher in 11. Only 10 of the lower ones were converged saddles that lead to the products, and those were at most 0.5 eV lower.", "As a test of the program alone, VASP made r²SCAN+rVV10 single points on the same structures for 1099 steps of smaller fragments without spin. Its barriers differed from our DFT code's by a mean 0.004 eV (0.6% of their mean size), and by at most 0.03."], "outcome": "The top is a saddle that was converged on DFT's forces, with a negative curvature along its mode. DFT relaxations from its two sides gave the structures before and after it. Those could stop at 0.05 eV/Å, so either may be a shelf and no true minimum.", "top_above_the_reactants_eV": {"rev-vdW-DF2": 0.75, "r²SCAN+rVV10": 0.81, "optB88-vdW": 0.84, "RPBE": 1.04, "range": "0.29 eV, 34% of their mean size (0.09 eV without RPBE)"}, "reaction_energy_eV": {"rev-vdW-DF2": 0.2, "r²SCAN+rVV10": 0.28, "optB88-vdW": 0.27, "RPBE": 0.35, "range": "0.15 eV, 55% of their mean size (0.08 eV without RPBE)", "signs": "agree"}, "rates": {"about": "By transition-state theory, at kT/h over the highest in free energy of the top and the two sides, with no tunnelling, diffusion or count of equivalent paths. Where two fragments meet, a constant is per site, and is to be multiplied by both coverages. The adsorbate's atoms vibrate harmonically on a rigid slab, with imaginary modes and those under 50 cm⁻¹ raised to that, which understates the entropy of what is loosely bound.", "°C": [200, 300, 400], "forward": {"rev-vdW-DF2_zero_point_change_to_the_top_eV": -0.03, "rev-vdW-DF2_prefactor_over_the_top_at_300_°C_per_s": "3.1e+12", "log10_rate_constant_per_s": {"rev-vdW-DF2": [4.9, 6.2, 7.2], "r²SCAN+rVV10": [4.2, 5.7, 6.7], "optB88-vdW": [3.8, 5.4, 6.5], "RPBE": [1.8, 3.7, 5.0], "range": [3.1, 2.5, 2.2], "range_without_RPBE": [1.1, 0.8, 0.7]}}, "backward": {"rev-vdW-DF2_zero_point_change_to_the_top_eV": -0.01, "rev-vdW-DF2_prefactor_over_the_top_at_300_°C_per_s": "3.4e+12", "log10_rate_constant_per_s": {"rev-vdW-DF2": [6.8, 7.8, 8.5], "r²SCAN+rVV10": [6.9, 8.0, 8.7], "optB88-vdW": [6.5, 7.6, 8.4], "RPBE": [5.3, 6.6, 7.5], "range": [1.6, 1.4, 1.2], "range_without_RPBE": [0.4, 0.4, 0.3]}}}, "in_rev-vdW-DF2": {"apart": {"Ta(CH3)2(NH)Cl*": "Ta to 1 N and 4 Ta; C to 1 Ta; H to 1 Ta; N to 2 Ta", "Ta(CH3)2Cl*": "Ta to 2 N and 4 Ta; C to 1 Ta (×2); H to 1 Ta", "NH*": "N to 3 Ta"}, "along_the_path": {"before": {"eV_against_the_top_on_the_structures_mesh": -0.13, "parting_Ta1–N11_Å": 2.29, "bonded": "Ta to 2 N and 4 Ta; C to 1 Ta (×2); H to 1 Ta; N to 2 Ta"}, "top": {"eV_against_the_top_on_the_structures_mesh": 0.0, "parting_Ta1–N11_Å": 2.6, "bonded": "Ta to 2 N and 4 Ta; C to 1 Ta (×2); H to 1 Ta (×2); N to 2 Ta"}, "after": {"eV_against_the_top_on_the_structures_mesh": -0.13, "parting_Ta1–N11_Å": 3.58, "bonded": "Ta to 2 N and 3 Ta; C to 1 Ta (×2); N to 3 Ta"}}, "at_the_top": {"bonds_to_the_slab_Å": {"Ta1–N(s)": [1.98, 2.15], "Ta1–Ta(s)": [2.88, 2.97, 2.99, 3.65], "C2–Ta(s)": [2.62], "H3–Ta(s)": [2.2], "C6–Ta(s)": [2.28], "H7–Ta(s)": [2.27], "N11–Ta(s)": [2.06, 2.11]}, "own_bonds_Å": {"Ta1–C2": 2.28, "Ta1–C6": 2.38, "Ta1–Cl10": 2.4, "Ta1–N11": 2.6}, "bader_charge_e": -0.69, "bader_charges_e": {"Ta1": 1.95, "C2": -0.43, "C6": -0.59, "Cl10": -0.63, "N11": -1.46}, "work_function_eV": {"clean": 4.28, "with_it": 4.51}, "d_band_centre_of_the_bonded_atoms_when_clean_eV": 0.92, "largest_move_of_a_slab_atom_Å": 0.16, "wavenumbers_cm-1": "203i 49 88 134 149 164 183 195 238 248 305 310 342 390 415 434 476 520 553 593 618 731 780 1201 1245 1330 1341 1380 1415 2738 2791 2899 2969 3014 3028 3331", "structure_Å": "Ta1 0.00 0.00 1.10; C2 0.56 -2.08 1.83; H3 0.42 -3.05 1.26; H4 1.53 -2.16 2.33; H5 -0.26 -2.20 2.57; C6 2.23 0.43 1.82; H7 3.14 -0.21 1.68; H8 1.77 -0.04 2.70; H9 2.55 1.43 2.12; Cl10 -0.63 0.70 3.31; N11 -2.13 1.38 0.56; H12 -2.21 1.30 1.58; Ta(s) -1.63 0.39 -1.23; Ta(s) 0.46 -2.24 -0.78; Ta(s) 0.37 3.04 -0.88; N(s) 0.43 0.98 -0.76; Ta(s) 2.54 0.33 -0.44; N(s) -1.18 -1.22 0.09; Ta(s) -2.80 3.03 -0.49"}}, "run_times": ["a search for a fragment's poses with the learned potential PET-MAD (108 atoms): 1,264 s on 16 vCPUs (AMD EPYC).", "a search for a step's saddles with the learned potential PET-MAD (108 atoms): 601 s on 16 vCPUs (AMD EPYC).", "rev-vdW-DF2 search for a saddle and its ends in our DFT code, with the learned potential PET-MAD choosing the steps (108 atoms): 1,287 s on 16 vCPUs (AMD EPYC).", "rev-vdW-DF2 relaxation of a slab in our DFT code (96 atoms): 72 s on 16 vCPUs (AMD EPYC).", "rev-vdW-DF2 single point on a slab in our DFT code, with a search for lower electronic states, 3 runs (96 to 108 atoms): 88 to 1,178 s each on 16 vCPUs (AMD EPYC, Intel Xeon).", "r²SCAN+rVV10 single point on a slab in our DFT code, with a search for lower electronic states, 2 runs (96 to 108 atoms): 280 to 617 s each on 16 vCPUs (AMD EPYC, Intel Xeon).", "optB88-vdW single point on a slab in our DFT code, with a search for lower electronic states, 2 runs (96 to 108 atoms): 127 to 163 s each on 16 vCPUs (AMD EPYC, Intel Xeon).", "RPBE single point on a slab in our DFT code, with a search for lower electronic states, 2 runs (96 to 108 atoms): 103 to 147 s each on 16 vCPUs (Intel Xeon).", "searches for saddles and their ends with a learned potential, and not DFT (108 atoms): 28 s on one shared H100.", "rev-vdW-DF2 force constants of an adsorbate by finite differences in our DFT code, 2 runs (108 atoms): 1,070 to 1,443 s each on 16 vCPUs (AMD EPYC)."]}